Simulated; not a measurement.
{"series": "Ions by the loss of H from InHL (L neutral), in the gas", "what_changes": "the ligand L", "about": "These values are gathered from the members' own records, and the series may have further members that aren't given here. A pair of members is compared in the methods that have both. The methods disagree on it if two put it in opposite orders, each by more than any stated margin, and it's otherwise too close to tell if one is within that margin. Signs are counted likewise. A percentage is null where the mean size is within the margin. Agreement between methods doesn't show that they're right.", "quantities": [{"quantity": "the threshold at 0 K of dissociative attachment, with the electron on what is lost, in eV"}, {"quantity": "the threshold at 0 K of dissociative ionisation, in eV", "methods_and_checks": ["A threshold is the least energy that an electron has to bring for the parts at rest, with no barrier or resonance calculated, and a negative one means that the step gives out energy. Single points in PySCF, in a triple-zeta basis with diffuse functions (quadruple zeta for CCSD(T)), on ωB97X-D3(BJ) structures, with a shared spin–orbit shift and, unless the value is vertical, zero-point energy. A member may never have been made. Each ion has the lowest form that any start reached. Other isomers weren't searched for, and may lie lower. The check that follows covers only the members that are marked as within it. On 16 measured thresholds of dissociative ionisation (of halomethanes, three hydrides and three carbonyls), ωB97M-V is off by a mean of 0.25 eV (2.1%), which passes the limit of 3% that was set beforehand, as do its trends."], "members": [{"member": "e⁻ + InH(NH3) → In(NH3)⁺ + H + 2 e⁻ (L = NH3, ammine)", "ωB97M-V": 7.52, "PBE0-D3(BJ)": 7.41, "r²SCAN-D4": 7.54, "B2GP-PLYP-D3(BJ)": 7.34, "CCSD(T)": 7.48}, {"member": "e⁻ + InH(NMe3) → In(NMe3)⁺ + H + 2 e⁻ (L = NMe3, trimethylamine)", "ωB97M-V": 7.39, "PBE0-D3(BJ)": 7.25, "r²SCAN-D4": 7.4, "B2GP-PLYP-D3(BJ)": 7.16, "CCSD(T)": 7.34}, {"member": "e⁻ + InH(OH2) → In(OH2)⁺ + H + 2 e⁻ (L = OH2, aqua)", "ωB97M-V": 7.65, "PBE0-D3(BJ)": 7.58, "r²SCAN-D4": 7.71, "B2GP-PLYP-D3(BJ)": 7.48, "CCSD(T)": 7.62}], "agreement": {"margin": 0.05, "all methods": {"on_each_member's_sign": {"agree": 3, "disagree": 0}, "on_each_pair's_order": {"agree": 3, "disagree": 0}}, "PBE0-D3(BJ) against ωB97M-V": {"on_each_member's_sign": {"agree": 3, "disagree": 0}, "on_each_pair's_order": {"agree": 3, "disagree": 0}, "mean_difference": -0.107, "mean_absolute_difference_as_percent_of_the_mean_size": 1.4, "mean_absolute_difference_in_changes_between_members_as_percent_of_their_mean_size": 26.9}, "r²SCAN-D4 against ωB97M-V": {"on_each_member's_sign": {"agree": 3, "disagree": 0}, "on_each_pair's_order": {"agree": 3, "disagree": 0}, "mean_difference": 0.03, "mean_absolute_difference_as_percent_of_the_mean_size": 0.4, "mean_absolute_difference_in_changes_between_members_as_percent_of_their_mean_size": 19.2}, "B2GP-PLYP-D3(BJ) against ωB97M-V": {"on_each_member's_sign": {"agree": 3, "disagree": 0}, "on_each_pair's_order": {"agree": 3, "disagree": 0}, "mean_difference": -0.193, "mean_absolute_difference_as_percent_of_the_mean_size": 2.6, "mean_absolute_difference_in_changes_between_members_as_percent_of_their_mean_size": 23.1}, "CCSD(T) against ωB97M-V": {"on_each_member's_sign": {"agree": 3, "disagree": 0}, "on_each_pair's_order": {"agree": 3, "disagree": 0}, "mean_difference": -0.04, "mean_absolute_difference_as_percent_of_the_mean_size": 0.5, "mean_absolute_difference_in_changes_between_members_as_percent_of_their_mean_size": 7.7}}}, {"quantity": "the threshold at 0 K of dissociative attachment, with the electron on what remains, in eV"}]}